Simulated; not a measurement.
{"formula": "BiVO4", "space_group": "Pbcn", "property": "point defect", "of": {"defect": "interstitial V"}, "method": {"name": "r²SCAN supercell at one k-point, searched from several starting structures in PBEsol, relaxed in VASP, given its energies by single points in our DFT code, corrected for its size, and set against HSE06's band edges", "program": "VASP 6.6.1 for the supercells' structures, with our DFT code for their energies, our DFT code for the band edges and the permittivity, and pydefect 0.10.1 for the correction", "known_error": "This sort of defect wasn't checked systematically, but donors' levels deeper than 0.1 eV were 0.4 eV from measured ones on average, and anion vacancies' 0.6 eV; formation energies were 0.5 eV off for Schottky and Frenkel pairs, nearly all in halides, and a like calculation of neutral oxygen vacancies was 0.8 eV off. All those tests but the oxygen vacancies' had VASP's energies for the supercells, and not our DFT code's. The cells weren't relaxed again in our DFT code, which would usually change the energies only slightly. A capture's relaxation and emission peak are more sensitive to that."}, "notes": ["Only its likeliest places were calculated, so a lower one may have been missed. Only the nearest neighbours are listed, so longer bonds may be left out. In such a compound of Bi and V, HSE06's gap may be too wide as well as too narrow, and the levels' depths err with it. The edges' error also passes into the formation energies of charged states, and of those with a shallow or localised carrier.", "The remaining notes are on the crystal's structure and ground state.", "A real form can lie above another if it is made at high pressure or temperature. DFT can also misrank two forms, as r²SCAN puts rutile above anatase, and hcp Co above bcc.", "With spin–orbit coupling a gap in r²SCAN is usually too narrow, so it needn't be nearer the real one than the gap without."], "caution": "Some of these results are doubtful; see the notes after them.", "structure": {"cell": {"a": 5.023, "b": 11.979, "c": 5.307}, "sites": [["Bi", "4c", 0, 0.1148, 0.25], ["V", "4c", 0, 0.3935, 0.25], ["O", "8d", 0.1467, 0.3076, 0.0436], ["O", "8d", 0.2442, 0.0343, 0.9154]], "relaxed_in": "r²SCAN", "starting_structure": "a measured one from the Crystallography Open Database"}, "values": {"host_band_gap_eV": 3.73, "stable_charges": [5, 4, 3, 2, 1, 0], "further_charges_may_be_stable": true, "transition_levels": [{"charges": "+5/+4", "above_valence_band_eV": 1.61, "below_conduction_band_eV": 2.12}, {"charges": "+4/+3", "above_valence_band_eV": 2.11, "below_conduction_band_eV": 1.63}, {"charges": "+3/+2", "above_valence_band_eV": 2.65, "below_conduction_band_eV": 1.08}, {"charges": "+2/+1", "above_valence_band_eV": 3.0, "below_conduction_band_eV": 0.73}, {"charges": "+1/0", "above_valence_band_eV": null, "below_conduction_band_eV": null}], "formation_energy_with_fermi_level_at_valence_band_top_eV": {"+5": -10.15, "+4": -8.54, "+3": -6.43, "+2": -3.78, "+1": -0.78, "0": null}, "formation_energy_with_fermi_level_in_mid_gap_eV": -1.07, "growth_for_these_energies": {"favours_the_defect": "most", "chemical_potentials_from_elements_at_0_K_eV": {"V": -3.24}, "in_equilibrium_with": ["elemental Bi", "solid V₅O₉"]}, "opposite_growth": {"chemical_potentials_from_elements_at_0_K_eV": {"V": -6.57}, "in_equilibrium_with": ["O₂ gas at 1000 K and 1 bar", "solid Bi₄V₂O₁₁ from the Materials Project"], "adds_to_formation_energy_eV": 3.33}, "unpaired_electrons": {"+5": 0, "+4": 1, "+3": 2, "+2": 3, "+1": 4}, "capture_of_a_carrier": {"charge_before": 3, "captures": "hole", "zero_phonon_line_eV": 2.11, "relaxation_energy_eV": 0.85, "mean_phonon_energy_meV": 68, "huang_rhys_factor": 12.5, "classical_barrier_to_nonradiative_capture_eV": 0.46, "emission_peak_if_radiative_eV": 1.25, "emission_width_at_300_K_eV": 0.61}}, "ground_state": {"method": "r²SCAN", "program": "our DFT code", "energy_above_hull_meV_per_atom": 8, "magnetic_order": "none"}, "notes_on_the_results": {"notes": ["Charges from +5 to +1 were calculated, in a supercell of 96 atoms whose images lie 10.6 Å apart. There, at one mean-value k-point, away from Γ, VASP relaxed 27 defect structures with PBEsol, and then, with r²SCAN, the best at each charge that the defect held. A relaxation stops, often at its first step in the second functional, once it is predicted to gain under 4 meV more in the first or 8 meV in the second, and that gain is counted. One that runs out of steps may have up to 50 meV left. The size correction (after Kumagai and Oba) uses a static permittivity taken as 34 to 189 by axis. In our DFT code's perturbation theory with r²SCAN a polar vibration is too near zero in frequency to fix the permittivity, and that vibration is taken as real and very soft.", "Aligned by the mean electrostatic potential, HSE06's valence-band top lies 0.52 eV below r²SCAN's, and its conduction-band bottom 0.46 eV above r²SCAN's, whose gap is 2.76 eV with the supercell's settings. These values leave out spin–orbit coupling, which narrows the ground state's gap by 0.16 eV. Unless it is said below, a deep level stays put while those edges move, so its depth changes by that edge's shift.", "The formation energies and levels are from single points in our DFT code with r²SCAN, at the same k-point, on the structures that VASP relaxed: the perfect cell's and the defect's at charges of +5, +4, +3, +2 and +1. The elements' energies are our DFT code's too, as the chemical potentials are. The structures, the spins, the orbitals that decide which states count, the band masses and the relaxation that follows a capture are VASP's. So are r²SCAN's own gap and band edges above, and the energy by which the perfect crystal traps a carrier, which therefore compares only roughly with the energies here.", "The level (+1/0) isn't given: a further electron may well be held like the one before it, but this method can't show how deeply. It isn't known whether the defect can turn negative.", "At a charge of +3, with two unpaired electrons and 80% of the atoms' spin on one V, it has 6 O at 1.91 to 2.08 Å. At a charge of +2, with three unpaired electrons and 66% of the atoms' spin on one V, it has 6 O at 2.02 to 2.10 Å. At a charge of +4, with one unpaired electron and 82% of the atoms' spin on one V, it has 6 O at 1.86 to 2.01 Å. At a charge of +1, with four unpaired electrons and 70% of the atoms' spin on two V, it has 6 O at 2.01 to 2.09 Å. At a charge of +5, it has 6 O at 1.86 to 1.90 Å.", "From its element at 0 K, whatever else that would form, it costs 3.24 eV less.", "At a charge of +3 the defect can capture a hole from the valence-band top, which frees 2.11 eV. The atoms then move, by 2.7 amu^½ Å in mass-weighted distance, and give 0.85 eV to phonons, so the emission peaks at 1.25 eV. Of that relaxation, 0.34 eV is the correction for the cell's size, mostly for the ions' polarisation beyond it. The motion and its forces are only those within the cell. By the forces that set off that motion, the phonons' mean energy is 68 meV, and so the Huang–Rhys factor is 12. That makes the band 0.57 eV wide at half its height in the cold, and 0.61 eV at 300 K. The two states' parabolas cross 0.46 eV up, which is the classical barrier to capture without light. Any error in HSE06's gap passes into these energies. Stiff modes rule the phonons' mean energy, so the Huang–Rhys factor is a lower bound. This isn't the light of a transition within V's own d or f shells, which wasn't calculated. The hole is taken from its band's edge, though by this method it first traps itself in this crystal, by 0.15 eV, which would lower the zero-phonon line by as much. In our tests in GaN, this method's emission peaks were 0.15 to 0.9 eV too low.", "Where V has a partly filled d or f shell, its levels are less sure, since r²SCAN misplaces such a shell. At a charge of +5 the correction for the cell's size is 0.7 eV. It takes the charge as a point, and hasn't been tested here at so high a charge, so what rests on that state is less sure than usual.", "These numbers aren't settled, and are only for information. With the Fermi level at the valence-band top, the formation energy came out at 2.94 eV or less at a charge of 0. A bound isn't a run's energy, but that of the next charge with a weakly bound carrier added.", "O₂ is taken as no richer than at 1000 K and 1 bar, and all else is at 0 K. With the Fermi level less than 2.14 eV above the valence-band top its energy is below zero, so it would form until it had pushed the Fermi level back.", "The remaining notes are on the crystal's structure and ground state.", "The crystal lies 8 meV per atom above another structure of this formula, one from the Materials Project in space group I4_1/a.", "Without spin–orbit coupling, a wide gap in r²SCAN of an oxide of Bi is typically within about 10% of the measured edge of absorption."]}, "run_times": {"this_property": ["Our DFT code, r²SCAN single point, 7 runs: from 13 s (24 atoms, 32 k-points) to 8.2 min (97 atoms, 1 k-point, spin-polarised, charged cell) on 4 vCPUs (Intel Xeon), summing to 15 min.", "Our DFT code, HSE06 single point with band energies (24 atoms, 36 k-points, bands at 6 k-points): 3.5 min on 16 vCPUs (AMD EPYC).", "Our DFT code, r²SCAN single point with band energies (24 atoms, 64 k-points, bands at 4 k-points): 14 s on 4 vCPUs (AMD EPYC 9R45).", "Our DFT code, r²SCAN DFPT Γ-point phonons, permittivity and Born charges with their ground state (24 atoms, 48 k-points, further k-points of its own for the field's response): 6.5 min on 16 vCPUs (Intel Xeon).", "Our DFT code, r²SCAN DFPT Γ-point phonons with their ground state (24 atoms, 192 k-points): 4.4 min on 16 vCPUs (Intel Xeon).", "pydefect, finite-size charge corrections, 34 runs: 2 to 4 s each on 4 vCPUs, summing to 93 s.", "Its runs, timed or not, include those on the perfect crystal, and any on an element, but not those behind its hull of competing phases."]}}